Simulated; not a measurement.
{"formula": "Ba2V3F10", "space_group": "C2/m", "property": "band gap and magnetic moments under pressure", "method": {"name": "r²SCAN+U (U = 1 eV on V), from cells of slightly less and more volume with the shape and atoms relaxed, at 0 K", "program": "dft", "known_error": "In our tests of r²SCAN on nine mostly stiff crystals without moments, the gap's dE/d ln V was on average 1.0 eV from the measured one and its dE/dP 7 meV per GPa, though a soft crystal's error per GPa can be many times that, and those tests say nothing of a magnet's slopes."}, "notes": ["The remaining notes are on the crystal's structure and ground state.", "In our tests on five chlorides and bromides, the gap in r²SCAN with a U was up to 1.5 eV too narrow. We have tested no fluoride, whose gap may be several eV too narrow.", "r²SCAN+U can choose the wrong magnetic order, or give one to a crystal that really has none."], "values": {"gap_slope_with_pressure_meV_per_GPa": 56.6, "gap_slope_with_log_volume_eV": -4.01, "least_direct_gap_slope_with_log_volume_eV": -4.02, "log_moment_slope_with_log_volume": 0.08, "hydrostatic_bulk_modulus_GPa": 70.7}, "structure": {"cell": {"a": 18.862, "b": 6.108, "c": 7.894, "beta": 111.04}, "sites": [["Ba", "4i", 0.1144, 0, 0.7184], ["Ba", "4i", 0.2191, 0, 0.3205], ["V", "4g", 0, 0.2432, 0], ["V", "4i", 0.3209, 0, 0.9775], ["V", "4i", 0.4262, 0, 0.5362], ["F", "4e", 0.25, 0.25, 0], ["F", "4h", 0, 0.2599, 0.5], ["F", "4i", 0.0141, 0, 0.1913], ["F", "4i", 0.2604, 0, 0.7059], ["F", "4i", 0.3674, 0, 0.2574], ["F", "4i", 0.483, 0, 0.8145], ["F", "8j", 0.1144, 0.232, 0.035], ["F", "8j", 0.1511, 0.2586, 0.4766]], "relaxed_in": "r²SCAN+U (U = 1 eV on V)", "starting_structure": "a calculated one from the Alexandria database"}, "ground_state": {"method": "r²SCAN+U", "program": "dft", "energy_above_hull_meV_per_atom": 0, "band_gap_eV": 3.04, "magnetic_order": "antiferromagnetic"}, "notes_on_the_results": {"notes": ["With 2% less and more volume (steps of 0.02 in ln V), and the shape and atoms relaxed, in the same magnetic order, the pressure changes by +1.48 and −1.35 GPa, which is a bulk modulus of 70.7 GPa. Each 1% of volume changes a by 0.26%, b by 0.33% and c by 0.45%, and the angles too.", "The r²SCAN+U gap changes by +81 meV when squeezed and by −80 meV when stretched, so dE/d ln V is −4.01 eV and dE/dP is 56.6 meV per GPa.", "The least direct gap changes by +80 meV when squeezed and by −80 meV when stretched, so its dE/d ln V is −4.02 eV and its dE/dP is 56.8 meV per GPa.", "The integral of the spin density's size, which is 0.60 μB per atom, changes by −0.16% when squeezed and by +0.15% when stretched, so d ln m/d ln V is 0.08."]}, "run_times": {"this_property": ["r²SCAN+U relaxation in a fixed cell, 11 runs (30 atoms, 96 k-points, spin-polarised): from 2.2 min (3 steps) to 5.8 min (4 steps) on 16 vCPUs, summing to 48 min.", "r²SCAN+U single point with band energies, 3 runs (30 atoms, 96 k-points, bands at 53 k-points, spin-polarised): 2.2 to 3.6 min each on 16 vCPUs (Intel Xeon), summing to 8.3 min.", "Together these used 15 vCPU-hours."]}}